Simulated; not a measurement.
{"formula": "La4AgGeN", "space_group": "Cmcm", "property": "Bader charges", "method": {"name": "r²SCAN, with Bader's analysis of the density", "program": "our DFT code", "known_error": "In our tests on over 100 crystals, our DFT code's and VASP's mean charges of an element differed by 0.01 e in the median, and by about 0.3 e at most, in perchlorates, where our DFT code's match a calculation with all the electrons."}, "notes": ["Sites are numbered by element in the order of the structure's list, and are given only where an element's atoms differ by 0.05 e or more.", "A Bader charge is not an oxidation state: in a salt it's usually smaller, and in an alloy it also counts how the atoms share the space.", "Our own script averages the atoms' charges, and gives any maximum of the density on a bond between two like atoms of a non-metal or metalloid to those atoms.", "Electrons between the atoms, as in an electride, count as an atom's unless the density has a maximum there."], "caution": "The crystal's structure or ground state is in some doubt; see the notes after the results.", "structure": {"cell": {"a": 7.182, "b": 15.177, "c": 7.174}, "sites": [["La", "4c", 0, 0.0753, 0.25], ["La", "4c", 0, 0.4258, 0.25], ["La", "8d", 0.25, 0.25, 0], ["Ag", "4c", 0, 0.6163, 0.25], ["Ge", "4c", 0, 0.8743, 0.25], ["N", "4c", 0, 0.2451, 0.25]], "relaxed_in": "r²SCAN", "starting_structure": "a calculated one from the Alexandria database"}, "values": {"mean_charges_e": {"La": 1.39, "Ag": -1.75, "Ge": -1.96, "N": -1.83}, "charges_of_unlike_sites_e": {"La1": 1.42, "La2": 1.33, "La3": 1.4}, "mean_basin_volumes_Å3": {"La": 25.4, "Ag": 38.9, "Ge": 39.8, "N": 15.1}}, "ground_state": {"method": "r²SCAN", "program": "our DFT code", "energy_above_hull_meV_per_atom": 52, "magnetic_order": "none"}, "notes_on_the_results": {"notes": ["The remaining notes are on the crystal's structure and ground state.", "The ground state's bands, in r²SCAN, touch or overlap only slightly, and that functional can close a real gap."]}, "run_times": {"this_property": ["Our DFT code, r²SCAN single point with Bader charges (14 atoms, 256 k-points): 23 s on 16 vCPUs (AMD EPYC)."]}}